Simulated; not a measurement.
{"formula": "Y3CuAu3", "space_group": "Imm2", "property": "plasma frequency and Fermi velocity", "method": {"name": "r²SCAN", "program": "The DFT code and BoltzTraP2 26.3.1", "known_error": "In our tests on 28 metals, its plasma frequencies missed the measured ones by 13% in the median and were mostly too high, most of all in the magnets Fe and FeSn, at 1.7 and 2.6 times the measured."}, "notes": ["BoltzTraP2 interpolated the bands from 272 irreducible k-points. The sums over the Fermi surface are at 300 K, without spin–orbit coupling. The plasma frequency is Drude's, unscreened. All electrons are taken to have one mean free path λ, which isn't calculated. Correlations that make electrons heavier are left out."], "structure": {"cell": {"a": 3.738, "b": 4.457, "c": 18.853}, "sites": [["Y", "2a", 0, 0, 0], ["Y", "2a", 0, 0, 0.3696], ["Y", "2b", 0, 0.5, 0.1817], ["Cu", "2b", 0, 0.5, 0.614], ["Au", "2a", 0, 0, 0.5389], ["Au", "2a", 0, 0, 0.8388], ["Au", "2b", 0, 0.5, 0.745]], "relaxed_in": "r²SCAN", "starting_structure": "a calculated one from the Alexandria database"}, "values": {"plasma_frequency_eV": 3.73, "rms_fermi_velocity_1e5_m_per_s": 4.41, "resistivity_times_mean_free_path_1e-16_ohm_m2": 17.6, "lowest_plasma_frequency_eV": 3.25, "highest_plasma_frequency_eV": 4.03, "resistivity_times_mean_free_path_along_best_axis_1e-16_ohm_m2": 15.6, "resistivity_times_mean_free_path_along_worst_axis_1e-16_ohm_m2": 21.4}, "ground_state": {"method": "r²SCAN", "program": "dft", "energy_above_hull_meV_per_atom": 58, "magnetic_order": "none"}, "notes_on_the_results": {"notes": ["The plasma frequency is 4.03 eV along a, 3.87 along b and 3.25 along c, with a root mean square of 3.73. On their own k-mesh, these sums have 0.61 states per eV and atom at the Fermi level.", "The resistivity times λ is 15.6 × 10⁻¹⁶ Ω m² along b, 16.7 along a and 21.4 along c, with a harmonic mean of 17.6."]}, "run_times": {"this_property": ["r²SCAN single point with band energies (7 atoms, 336 k-points, bands at 93 k-points): 35 s on 4 vCPUs (AMD EPYC).", "r²SCAN single point with band energies, 2 runs (7 atoms, 336 k-points): 17 s (bands at 272 k-points) and 19 s (bands at 320 k-points) on 16 vCPUs (AMD EPYC).", "BoltzTraP2, band interpolation and Boltzmann transport, 2 runs (7 atoms, 7 bands): 7 s (93 irreducible k-points) and 7 s (272 irreducible k-points) on 4 vCPUs (AMD EPYC).", "Together these used 13 vCPU-minutes."]}}